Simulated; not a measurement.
{"formula": "Ba7Pd4Pt", "space_group": "Cm", "property": "plasma frequency and Fermi velocity", "method": {"name": "r²SCAN", "program": "The DFT code and BoltzTraP2 26.3.1", "known_error": "In our tests on 28 metals, its plasma frequencies missed the measured ones by 13% in the median and were mostly too high, most of all in the magnets Fe and FeSn, at 1.7 and 2.6 times the measured."}, "notes": ["BoltzTraP2 interpolated the bands from 1058 irreducible k-points. The sums over the Fermi surface are at 300 K, without spin–orbit coupling. The plasma frequency is Drude's, unscreened. All electrons are taken to have one mean free path λ, which isn't calculated. Correlations that make electrons heavier are left out."], "structure": {"cell": {"a": 14.998, "b": 4.477, "c": 13.602, "beta": 105.64}, "sites": [["Ba", "2a", 0, 0, 0], ["Ba", "2a", 0.0754, 0, 0.567], ["Ba", "2a", 0.2963, 0, 0.4222], ["Ba", "2a", 0.3821, 0, 0.7312], ["Ba", "2a", 0.539, 0, 0.2817], ["Ba", "2a", 0.6937, 0, 0.834], ["Ba", "2a", 0.7733, 0, 0.1416], ["Pd", "2a", 0.0379, 0, 0.7831], ["Pd", "2a", 0.343, 0, 0.9691], ["Pd", "2a", 0.7309, 0, 0.5934], ["Pd", "2a", 0.9214, 0, 0.3572], ["Pt", "2a", 0.153, 0, 0.2085]], "relaxed_in": "r²SCAN", "starting_structure": "a calculated one from the Alexandria database"}, "values": {"plasma_frequency_eV": 2.26, "rms_fermi_velocity_1e5_m_per_s": 3.8, "resistivity_times_mean_free_path_1e-16_ohm_m2": 38.3, "lowest_plasma_frequency_eV": 1.86, "highest_plasma_frequency_eV": 2.59, "resistivity_times_mean_free_path_along_best_axis_1e-16_ohm_m2": 31.6, "resistivity_times_mean_free_path_along_worst_axis_1e-16_ohm_m2": 51.2}, "ground_state": {"method": "r²SCAN", "program": "dft", "energy_above_hull_meV_per_atom": 44, "magnetic_order": "none"}, "notes_on_the_results": {"notes": ["The plasma frequency is 2.59 eV at 8° from the normal to the bc plane, 2.29 along b and 1.86 at 8° from c, with a root mean square of 2.26. On their own k-mesh, these sums have 0.50 states per eV and atom at the Fermi level.", "The resistivity times λ is 31.6 × 10⁻¹⁶ Ω m² at 7° from a, 36.9 along b and 51.2 at 7° from the normal to the ab plane, with a harmonic mean of 38.3."]}, "run_times": {"this_property": ["r²SCAN single point with band energies, 7 runs (12 atoms, 120 k-points): from 27 s (bands at 59 k-points) to 2.2 min (bands at 1,058 k-points) on 16 vCPUs (AMD EPYC), summing to 7.7 min.", "BoltzTraP2, band interpolation and Boltzmann transport, 4 runs (12 atoms, 5 bands): from 2 s (59 irreducible k-points) to 6 s (1,058 irreducible k-points) on 4 vCPUs (AMD EPYC), summing to 14 s.", "Together these used 2.1 vCPU-hours."]}}